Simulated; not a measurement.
{"formula": "Ca2Zn3", "space_group": "Immm", "property": "relaxed structure and formation energy", "method": {"name": "r²SCAN", "program": "dft", "known_error": "On alloys and other crystals with few anions or none in our tests, it missed measured formation enthalpies by 0.05 eV per atom and volumes by 1.5% on average. Its competing phases and elements may have used any of our builds. Put on one zero, their energies agreed within 0.13 meV per atom in nine of ten, but about one magnetic run in fifty ended in another state."}, "notes": ["A learned potential took the relaxation's first steps, and DFT finished it. No distortion of lower symmetry was looked for, except any that an order of spins or orbitals brings, so the crystal may be unstable against one.", "The hull is built from a list of measured and predicted phases of these elements, in the same method. Most of those were relaxed by a learned potential and then loosely by DFT, which in a few left the potential's cell as it was.", "The states at the Fermi level are averaged over about 0.1 eV.", "A label such as Zn1 counts that element's sites, in the structure's order.", "The formation energy is relative to fcc Ca and hcp Zn.", "Our list of phases has no other structure of this formula, so none was compared."], "values": {"formation_energy_eV_per_atom": -0.287, "energy_above_hull_meV_per_atom": 4, "cohesive_energy_eV_per_atom": 2.0, "band_gap_eV": 0.0, "states_at_fermi_level_per_eV_per_atom": 0.55, "unenhanced_sommerfeld_coefficient_mJ_per_K2_per_mol_of_atoms": 1.29, "density_g_per_cm3": 4.1, "volume_Å3_per_atom": 22.38, "magnetic_order": "none", "dimensions_of_bonding": 3, "is_polar": false, "nearest_neighbours_Å": {"Zn–Zn": 2.6, "Ca–Zn": 3.16}, "neighbours": {"Ca": "10 Zn (8 at 3.16 to 3.23 and 2 at 3.65 Å) and 5 Ca (1 at 3.63 and 4 at 3.64 Å)", "Zn1": "4 Zn at 2.60 Å and 8 Ca (4 at 3.23 and 4 at 3.65 Å) [icosahedron]", "Zn2": "4 Zn (2 at 2.60, 1 at 2.65 and 1 at 2.70 Å) and 6 Ca (4 at 3.16 and 2 at 3.20 Å)"}, "lowest_mixture_of_other_formulas": [{"formula": "CaZn2", "space_group": "Imma", "share_of_atoms": 0.6, "formation_energy_eV_per_atom": -0.318, "structure_is_from": "the Materials Project"}, {"formula": "CaZn", "space_group": "Pnma", "share_of_atoms": 0.4, "formation_energy_eV_per_atom": -0.252, "structure_is_by_analogy": true}], "energy_above_that_mixture_meV_per_atom": 4}, "structure": {"cell": {"a": 4.436, "b": 5.35, "c": 9.431}, "sites": [["Ca", "4i", 0, 0, 0.3074], ["Zn", "2b", 0, 0.5, 0.5], ["Zn", "4g", 0, 0.2519, 0]], "relaxed_in": "r²SCAN", "before_relaxation": {"source": "a calculated one from the Alexandria database", "space_group": "Immm", "cell": {"a": 4.416, "b": 5.548, "c": 9.421}, "sites": [["Ca", "4i", 0, 0, 0.3058], ["Zn", "2b", 0, 0.5, 0.5], ["Zn", "4g", 0, 0.2553, 0]]}}, "notes_on_the_results": {"notes": ["The relaxed crystal is itself among the listed phases, one from Alexandria.", "No lower state came from starting with parallel or opposed spins."]}, "run_times": {"relaxation_and_ground_state": ["The learned potential PET-MAD, first guess at the structure, which DFT may not use (5 atoms): 11 s on 4 vCPUs (AMD EPYC).", "r²SCAN single point (5 atoms, 75 k-points, spin-polarised): 11 s on 4 vCPUs (AMD EPYC).", "r²SCAN relaxation (5 atoms, 320 k-points, 5 steps): 14 s on 4 vCPUs (AMD EPYC).", "r²SCAN single point, 9 runs: from 6 s (5 atoms, 300 k-points, light settings) to 18 s (10 atoms, 150 k-points, spin-polarised, light settings) on 4 vCPUs (AMD EPYC), summing to 1.7 min.", "r²SCAN single point, 2 runs (10 atoms, 192 k-points, spin-polarised, light settings): 10 s each on 16 vCPUs (AMD EPYC).", "r²SCAN single point with band energies (5 atoms, 432 k-points, bands at 326 k-points): 21 s on 4 vCPUs (AMD EPYC).", "Together these used 16 vCPU-minutes."]}}